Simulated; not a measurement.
{"material": "amorphous Zn₁O₀.₇₃N₀.₁₈ on 4H-SiC", "family": "amorphous insulators on GaN and silicon carbide", "design": {"channel": "4H-SiC", "host": "Zn", "guest": null, "share": 0.3, "nitrogen": 0.2}, "what": "one periodic stack of amorphous Zn₁O₀.₇₃N₀.₁₈ and 4H-SiC(0001), with two interfaces", "formula": "Zn73C120H24N16O61Si120", "method": "Quenched from the melt with the learned potential PET-MAD, and partly relaxed in r²SCAN with the channel's inner planes held. The barriers use this stack's line-up, HSE06 edges for the channel, and dielectric-dependent PBE0 edges for the vibrating glass. The channel is two mirrored halves, whose backs are capped with hydrogen and face each other across a gap.", "check_against_measurements": {"summary": "Barriers for holes were compared with 18 photoemission values from three groups, mostly of simple oxides on GaN. A change of insulator within one group's values was 0.63 eV off, against 1.03 eV for predicting no change, but among the metal oxides alone it was hardly better than predicting no change. Barriers for electrons failed the same check (1.6 eV off, no better than no change), and oxynitrides, the interface's own dipole and the other properties are unchecked.", "properties": {"barrier for holes": {"bar": "missed, with an error in a change of 0.63 eV, where 0.5 was allowed and predicting no change gives 1.03", "least_change_taken_as_resolved": "0.65 eV"}}, "failed": {"barrier for electrons": "an error in a change of 1.63 eV, against a bar of 0.50 and 1.60 for predicting no change"}}, "known_limit": "Against 12 measured cases on GaN and SiC, ten of this method's conduction edges were within about 0.8 eV, as often high as low. MgO's was about 3 eV too low, and that of an oxide of Al and Ti 1.5 eV too high. So a change in the barrier for electrons between insulators was no better than predicting none.", "caveats": ["By our own rule, a cell is partly crystallised if its cations' strongest Bragg peak is over half a perfect crystal's. Glassy ones have 0.15 to 0.4 of it, and some lie between.", "The hybrid's gaps of these glasses can miss those of real films by about 2 eV either way. Silica's is 9.9 eV against a measured 8.9 (Afanas'ev and Stesmans, 2000), and MgO's barriers on GaN are 2.3 eV for holes and 0.1 for electrons, against a measured 1.2 and 2.8 (Supardan and colleagues, 2019)."], "quench_ps": 14.7, "partly_crystallised": false, "strongest_bragg_peak_of_the_cations": 0.293, "barriers_ev": {"electrons": -2.066, "holes": 1.088}, "r2scan_gap_at_one_k_point_ev": 0.808, "largest_force_left_ev_angstrom": 0.068, "structure_from_learned_potential": {"lattice_angstrom": [[9.228, 5.328, 0.0], [-9.228, 5.328, 0.0], [0.0, 0.0, 49.644]], "sites_fractional": [["Si", 0.9995, 0.5008, 0.5517], ["Si", 0.163, 0.8325, 0.5522], ["Si", 0.9995, 0.0002, 0.5522], ["Si", 0.168, 0.3354, 0.5519], ["Si", 0.3337, 0.6693, 0.5543], ["Si", 0.3356, 0.1691, 0.5516], ["Si", 0.4982, 0.5011, 0.5526], ["Si", 0.6668, 0.837, 0.5517], ["Si", 0.5002, 0.003, 0.5519], ["Si", 0.6662, 0.3351, 0.5526], ["Si", 0.8341, 0.6693, 0.5523], ["Si", 0.8337, 0.1689, 0.5517], ["C", 0.1668, 0.6678, 0.5399], ["C", 0.3318, 0.9999, 0.5397], ["C", 0.1668, 0.1672, 0.5397], ["C", 0.3335, 0.5029, 0.5398], ["C", 0.4993, 0.8352, 0.5398], ["C", 0.5008, 0.3358, 0.5394], ["C", 0.6664, 0.6683, 0.54], ["C", 0.8346, 0.0024, 0.5394], ["C", 0.667, 0.169, 0.5394], ["C", 0.8328, 0.5017, 0.5396], ["C", 0.999, 0.8346, 0.5392], ["C", 0.0005, 0.3345, 0.5394], ["Si", 0.167, 0.6669, 0.5017], ["Si", 0.3329, 0.9997, 0.5015], ["Si", 0.1666, 0.1666, 0.5015], ["Si", 0.3334, 0.5009, 0.5017], ["Si", 0.4994, 0.8332, 0.5017], ["Si", 0.5002, 0.3339, 0.5014], ["Si", 0.6664, 0.6667, 0.5016], ["Si", 0.8336, 0.0004, 0.5013], ["Si", 0.6667, 0.1671, 0.5014], ["Si", 0.8331, 0.5003, 0.5015], ["Si", 0.9997, 0.8334, 0.5013], ["Si", 0.0001, 0.3336, 0.5013], ["C", 0.1667, 0.5, 0.4887], ["C", 0.3333, 0.8333, 0.4887], ["C", 0.1667, 1.0, 0.4887], ["C", 0.3333, 0.3333, 0.4887], ["C", 0.5, 0.6667, 0.4887], ["C", 0.5, 0.1667, 0.4887], ["C", 0.6667, 0.5, 0.4887], ["C", 0.8333, 0.8333, 0.4887], ["C", 0.6667, 1.0, 0.4887], ["C", 0.8333, 0.3333, 0.4887], ["C", 0.0, 0.6667, 0.4887], ["C", 0.0, 0.1667, 0.4887], ["Si", 0.1667, 0.5, 0.4506], ["Si", 0.3333, 0.8333, 0.4506], ["Si", 0.1667, 1.0, 0.4506], ["Si", 0.3333, 0.3333, 0.4506], ["Si", 0.5, 0.6667, 0.4506], ["Si", 0.5, 0.1667, 0.4506], ["Si", 0.6667, 0.5, 0.4506], ["Si", 0.8333, 0.8333, 0.4506], ["Si", 0.6667, 1.0, 0.4506], ["Si", 0.8333, 0.3333, 0.4506], ["Si", 0.0, 0.6667, 0.4506], ["Si", 0.0, 0.1667, 0.4506], ["C", 0.1667, 0.6667, 0.4379], ["C", 0.3333, 0.0, 0.4379], ["C", 0.1667, 0.1667, 0.4379], ["C", 0.3333, 0.5, 0.4379], ["C", 0.5, 0.8333, 0.4379], ["C", 0.5, 0.3333, 0.4379], ["C", 0.6667, 0.6667, 0.4379], ["C", 0.8333, 0.0, 0.4379], ["C", 0.6667, 0.1667, 0.4379], ["C", 0.8333, 0.5, 0.4379], ["C", 0.0, 0.8333, 0.4379], ["C", 0.0, 0.3333, 0.4379], ["Si", 0.1667, 0.6667, 0.3999], ["Si", 0.3333, 0.0, 0.3999], ["Si", 0.1667, 0.1667, 0.3999], ["Si", 0.3333, 0.5, 0.3999], ["Si", 0.5, 0.8333, 0.3999], ["Si", 0.5, 0.3333, 0.3999], ["Si", 0.6667, 0.6667, 0.3999], ["Si", 0.8333, 0.0, 0.3999], ["Si", 0.6667, 0.1667, 0.3999], ["Si", 0.8333, 0.5, 0.3999], ["Si", 0.0, 0.8333, 0.3999], ["Si", 0.0, 0.3333, 0.3999], ["C", 1.0, 0.5, 0.3873], ["C", 0.1667, 0.8333, 0.3873], ["C", 0.0, 0.0, 0.3873], ["C", 0.1667, 0.3333, 0.3873], ["C", 0.3333, 0.6667, 0.3873], ["C", 0.3333, 0.1667, 0.3873], ["C", 0.5, 0.5, 0.3873], ["C", 0.6667, 0.8333, 0.3873], ["C", 0.5, 1.0, 0.3873], ["C", 0.6667, 0.3333, 0.3873], ["C", 0.8333, 0.6667, 0.3873], ["C", 0.8333, 0.1667, 0.3873], ["Si", 1.0, 0.5, 0.3491], ["Si", 0.1667, 0.8333, 0.3491], ["Si", 0.0, 0.0, 0.3491], ["Si", 0.1667, 0.3333, 0.3491], ["Si", 0.3333, 0.6667, 0.3491], ["Si", 0.3333, 0.1667, 0.3491], ["Si", 0.5, 0.5, 0.3491], ["Si", 0.6667, 0.8333, 0.3491], ["Si", 0.5, 1.0, 0.3491], ["Si", 0.6667, 0.3333, 0.3491], ["Si", 0.8333, 0.6667, 0.3491], ["Si", 0.8333, 0.1667, 0.3491], ["C", 0.1667, 0.6667, 0.3364], ["C", 0.3333, 0.0, 0.3364], ["C", 0.1667, 0.1667, 0.3364], ["C", 0.3333, 0.5, 0.3364], ["C", 0.5, 0.8333, 0.3364], ["C", 0.5, 0.3333, 0.3364], ["C", 0.6667, 0.6667, 0.3364], ["C", 0.8333, 0.0, 0.3364], ["C", 0.6667, 0.1667, 0.3364], ["C", 0.8333, 0.5, 0.3364], ["C", 0.0, 0.8333, 0.3364], ["C", 0.0, 0.3333, 0.3364], ["H", 0.1667, 0.6667, 0.3149], ["H", 0.3333, 0.0, 0.3149], ["H", 0.1667, 0.1667, 0.3149], ["H", 0.3333, 0.5, 0.3149], ["H", 0.5, 0.8333, 0.3149], ["H", 0.5, 0.3333, 0.3149], ["H", 0.6667, 0.6667, 0.3149], ["H", 0.8333, 0.0, 0.3149], ["H", 0.6667, 0.1667, 0.3149], ["H", 0.8333, 0.5, 0.3149], ["H", 0.0, 0.8333, 0.3149], ["H", 0.0, 0.3333, 0.3149], ["Si", 0.9996, 0.499, 0.9992], ["Si", 0.1696, 0.8334, 0.999], ["Si", 0.9989, 0.0004, 0.0015], ["Si", 0.1652, 0.3325, 0.0009], ["Si", 0.3358, 0.6696, 0.0003], ["Si", 0.3305, 0.1668, 0.9995], ["Si", 0.4954, 0.4988, 0.9989], ["Si", 0.6697, 0.8374, 0.9987], ["Si", 0.5024, 0.0034, 0.9986], ["Si", 0.6643, 0.3348, 0.0004], ["Si", 0.8374, 0.6662, 0.9976], ["Si", 0.8308, 0.1677, 0.0015], ["C", 0.1674, 0.6674, 0.0122], ["C", 0.3336, 0.0007, 0.0119], ["C", 0.1658, 0.167, 0.0132], ["C", 0.3322, 0.5006, 0.0125], ["C", 0.5023, 0.8358, 0.0122], ["C", 0.4964, 0.334, 0.0123], ["C", 0.6674, 0.6662, 0.0109], ["C", 0.8329, 0.0009, 0.0133], ["C", 0.6651, 0.1683, 0.0132], ["C", 0.8338, 0.5012, 0.0124], ["C", 0.0016, 0.8328, 0.0118], ["C", 0.9997, 0.3335, 0.013], ["Si", 0.1667, 0.667, 0.0504], ["Si", 0.3334, 1.0, 0.0502], ["Si", 0.1667, 0.1668, 0.051], ["Si", 0.3334, 0.5003, 0.0507], ["Si", 0.5006, 0.834, 0.0503], ["Si", 0.4993, 0.3336, 0.0504], ["Si", 0.667, 0.6664, 0.0498], ["Si", 0.8328, 0.9998, 0.0509], ["Si", 0.666, 0.1667, 0.0508], ["Si", 0.8335, 0.5006, 0.0503], ["Si", 0.0002, 0.8325, 0.0503], ["Si", 0.9999, 0.3336, 0.0509], ["C", 0.1667, 0.5, 0.0633], ["C", 0.3333, 0.8333, 0.0633], ["C", 0.1667, 1.0, 0.0633], ["C", 0.3333, 0.3333, 0.0633], ["C", 0.5, 0.6667, 0.0633], ["C", 0.5, 0.1667, 0.0633], ["C", 0.6667, 0.5, 0.0633], ["C", 0.8333, 0.8333, 0.0633], ["C", 0.6667, 1.0, 0.0633], ["C", 0.8333, 0.3333, 0.0633], ["C", 0.0, 0.6667, 0.0633], ["C", 0.0, 0.1667, 0.0633], ["Si", 0.1667, 0.5, 0.1014], ["Si", 0.3333, 0.8333, 0.1014], ["Si", 0.1667, 1.0, 0.1014], ["Si", 0.3333, 0.3333, 0.1014], ["Si", 0.5, 0.6667, 0.1014], ["Si", 0.5, 0.1667, 0.1014], ["Si", 0.6667, 0.5, 0.1014], ["Si", 0.8333, 0.8333, 0.1014], ["Si", 0.6667, 1.0, 0.1014], ["Si", 0.8333, 0.3333, 0.1014], ["Si", 0.0, 0.6667, 0.1014], ["Si", 0.0, 0.1667, 0.1014], ["C", 0.1667, 0.6667, 0.1141], ["C", 0.3333, 0.0, 0.1141], ["C", 0.1667, 0.1667, 0.1141], ["C", 0.3333, 0.5, 0.1141], ["C", 0.5, 0.8333, 0.1141], ["C", 0.5, 0.3333, 0.1141], ["C", 0.6667, 0.6667, 0.1141], ["C", 0.8333, 0.0, 0.1141], ["C", 0.6667, 0.1667, 0.1141], ["C", 0.8333, 0.5, 0.1141], ["C", 0.0, 0.8333, 0.1141], ["C", 0.0, 0.3333, 0.1141], ["Si", 0.1667, 0.6667, 0.1522], ["Si", 0.3333, 0.0, 0.1522], ["Si", 0.1667, 0.1667, 0.1522], ["Si", 0.3333, 0.5, 0.1522], ["Si", 0.5, 0.8333, 0.1522], ["Si", 0.5, 0.3333, 0.1522], ["Si", 0.6667, 0.6667, 0.1522], ["Si", 0.8333, 0.0, 0.1522], ["Si", 0.6667, 0.1667, 0.1522], ["Si", 0.8333, 0.5, 0.1522], ["Si", 0.0, 0.8333, 0.1522], ["Si", 0.0, 0.3333, 0.1522], ["C", 1.0, 0.5, 0.1647], ["C", 0.1667, 0.8333, 0.1647], ["C", 0.0, 0.0, 0.1647], ["C", 0.1667, 0.3333, 0.1647], ["C", 0.3333, 0.6667, 0.1647], ["C", 0.3333, 0.1667, 0.1647], ["C", 0.5, 0.5, 0.1647], ["C", 0.6667, 0.8333, 0.1647], ["C", 0.5, 1.0, 0.1647], ["C", 0.6667, 0.3333, 0.1647], ["C", 0.8333, 0.6667, 0.1647], ["C", 0.8333, 0.1667, 0.1647], ["Si", 1.0, 0.5, 0.2029], ["Si", 0.1667, 0.8333, 0.2029], ["Si", 0.0, 0.0, 0.2029], ["Si", 0.1667, 0.3333, 0.2029], ["Si", 0.3333, 0.6667, 0.2029], ["Si", 0.3333, 0.1667, 0.2029], ["Si", 0.5, 0.5, 0.2029], ["Si", 0.6667, 0.8333, 0.2029], ["Si", 0.5, 1.0, 0.2029], ["Si", 0.6667, 0.3333, 0.2029], ["Si", 0.8333, 0.6667, 0.2029], ["Si", 0.8333, 0.1667, 0.2029], ["C", 0.1667, 0.6667, 0.2156], ["C", 0.3333, 0.0, 0.2156], ["C", 0.1667, 0.1667, 0.2156], ["C", 0.3333, 0.5, 0.2156], ["C", 0.5, 0.8333, 0.2156], ["C", 0.5, 0.3333, 0.2156], ["C", 0.6667, 0.6667, 0.2156], ["C", 0.8333, 0.0, 0.2156], ["C", 0.6667, 0.1667, 0.2156], ["C", 0.8333, 0.5, 0.2156], ["C", 0.0, 0.8333, 0.2156], ["C", 0.0, 0.3333, 0.2156], ["H", 0.1667, 0.6667, 0.2371], ["H", 0.3333, 0.0, 0.2371], ["H", 0.1667, 0.1667, 0.2371], ["H", 0.3333, 0.5, 0.2371], ["H", 0.5, 0.8333, 0.2371], ["H", 0.5, 0.3333, 0.2371], ["H", 0.6667, 0.6667, 0.2371], ["H", 0.8333, 0.0, 0.2371], ["H", 0.6667, 0.1667, 0.2371], ["H", 0.8333, 0.5, 0.2371], ["H", 0.0, 0.8333, 0.2371], ["H", 0.0, 0.3333, 0.2371], ["O", 0.5093, 0.3531, 0.633], ["Zn", 0.3848, 0.938, 0.7844], ["Zn", 0.9996, 0.0747, 0.7722], ["O", 0.1696, 0.3345, 0.5849], ["Zn", 0.6711, 0.5078, 0.6077], ["Zn", 0.4218, 0.3087, 0.8575], ["Zn", 0.8246, 0.847, 0.6093], ["O", 0.5059, 0.8027, 0.741], ["O", 0.5333, 0.2967, 0.776], ["Zn", 0.5985, 0.8192, 0.7804], ["O", 0.971, 0.8521, 0.655], ["Zn", 0.3657, 0.1641, 0.7495], ["O", 0.0929, 0.6772, 0.7313], ["Zn", 0.6506, 0.18, 0.9459], ["O", 0.0347, 0.2057, 0.7403], ["Zn", 0.8589, 0.754, 0.795], ["Zn", 0.6604, 0.3307, 0.6545], ["N", 0.8547, 0.9363, 0.8726], ["O", 0.1655, 0.1818, 0.6291], ["Zn", 0.6692, 0.6662, 0.9542], ["Zn", 0.0445, 0.3584, 0.8974], ["O", 0.7886, 0.3255, 0.9207], ["Zn", 0.0893, 0.6325, 0.7709], ["Zn", 0.4924, 0.1618, 0.6127], ["O", 0.9468, 0.6607, 0.8551], ["O", 0.6675, 0.1739, 0.6331], ["O", 0.6664, 0.3304, 0.6922], ["Zn", 0.8874, 0.526, 0.7245], ["N", 0.7927, 0.3581, 0.8136], ["O", 0.4341, 0.0908, 0.9115], ["O", 0.8364, 0.3426, 0.7454], ["O", 0.6653, 0.3357, 0.5856], ["Zn", 0.345, 0.7202, 0.6533], ["Zn", 0.7918, 0.2586, 0.7054], ["N", 0.5204, 0.8246, 0.9083], ["Zn", 0.9926, 0.652, 0.6067], ["O", 0.9923, 0.225, 0.7988], ["O", 0.998, 0.9966, 0.5857], ["N", 0.1991, 0.5205, 0.9168], ["Zn", 0.9403, 0.072, 0.7099], ["O", 0.8443, 0.0162, 0.6328], ["Zn", 0.6181, 0.2051, 0.8301], ["Zn", 0.0072, 0.8416, 0.9465], ["Zn", 0.1579, 0.5734, 0.7067], ["O", 0.3125, 0.7995, 0.8673], ["O", 0.8258, 0.1671, 0.9684], ["Zn", 0.3335, 0.8433, 0.6056], ["O", 0.1206, 0.9969, 0.9204], ["Zn", 0.0348, 0.0734, 0.8917], ["Zn", 0.4472, 0.9072, 0.8372], ["Zn", 0.7757, 0.7296, 0.6652], ["Zn", 0.6897, 0.02, 0.658], ["O", 0.2143, 0.166, 0.7782], ["O", 0.834, 0.497, 0.632], ["O", 0.1516, 0.8295, 0.5855], ["Zn", 0.5071, 0.6897, 0.6085], ["Zn", 0.8072, 0.0821, 0.8607], ["Zn", 0.5344, 0.5499, 0.8128], ["O", 0.3155, 0.1618, 0.9665], ["Zn", 0.3728, 0.2117, 0.8042], ["Zn", 0.3449, 0.0172, 0.9475], ["O", 0.3293, 0.5248, 0.6442], ["N", 0.605, 0.615, 0.6859], ["O", 0.5019, 0.0107, 0.585], ["O", 0.3467, 0.7552, 0.6922], ["Zn", 0.9572, 0.3444, 0.8255], ["Zn", 0.8711, 0.7858, 0.8561], ["O", 0.9965, 0.0011, 0.9684], ["Zn", 0.7296, 0.3332, 0.7772], ["Zn", 0.5506, 0.4609, 0.7567], ["Zn", 0.1746, 0.0227, 0.6059], ["N", 0.1787, 0.516, 0.7769], ["O", 0.157, 0.5082, 0.84], ["O", 0.9959, 0.4965, 0.5848], ["O", 0.7331, 0.66, 0.8245], ["N", 0.3352, 0.6743, 0.589], ["Zn", 0.1092, 0.8768, 0.7443], ["Zn", 0.8284, 0.4857, 0.948], ["Zn", 0.6351, 0.9352, 0.7181], ["O", 0.3402, 0.6721, 0.9668], ["Zn", 0.2046, 0.3324, 0.7964], ["N", 0.5048, 0.0081, 0.9641], ["Zn", 0.7272, 0.2989, 0.8845], ["Zn", 0.1756, 0.5063, 0.6063], ["Zn", 0.1474, 0.8547, 0.6506], ["Zn", 0.2839, 0.6272, 0.809], ["Zn", 0.1219, 0.6633, 0.8558], ["O", 0.6714, 0.8477, 0.5847], ["Zn", 0.9839, 0.4936, 0.6553], ["O", 0.174, 0.8306, 0.9648], ["O", 0.6681, 0.6743, 0.6284], ["Zn", 0.8103, 0.767, 0.7404], ["O", 0.9816, 0.1703, 0.9231], ["Zn", 0.9861, 0.3259, 0.948], ["O", 0.3421, 0.1726, 0.5847], ["Zn", 0.9976, 0.1796, 0.6087], ["N", 0.9991, 0.4937, 0.9651], ["O", 0.2887, 0.5081, 0.7181], ["O", 0.8067, 0.8801, 0.7738], ["N", 0.7631, 0.068, 0.6952], ["N", 0.4493, 0.8177, 0.8037], ["Zn", 0.3517, 0.5877, 0.7545], ["O", 0.4841, 0.5036, 0.9653], ["O", 0.6166, 0.3482, 0.8603], ["Zn", 0.5154, 0.8504, 0.9471], ["N", 0.2287, 0.2346, 0.8772], ["O", 0.8336, 0.1703, 0.585], ["Zn", 0.8295, 0.3302, 0.6089], ["Zn", 0.0167, 0.0519, 0.6568], ["Zn", 0.2181, 0.2992, 0.719], ["O", 0.9088, 0.2871, 0.868], ["O", 0.6588, 0.3378, 0.9679], ["O", 0.6155, 0.0637, 0.8592], ["Zn", 0.3189, 0.496, 0.9455], ["O", 0.9761, 0.9182, 0.7243], ["Zn", 0.1649, 0.3416, 0.6558], ["O", 0.5194, 0.6008, 0.7752], ["O", 0.4113, 0.33, 0.7273], ["O", 0.7364, 0.5662, 0.7367], ["Zn", 0.3464, 0.8526, 0.7249], ["O", 0.4216, 0.07, 0.8176], ["O", 0.1059, 0.2031, 0.6846], ["Zn", 0.0002, 0.3361, 0.7627], ["O", 0.0252, 0.3646, 0.6314], ["Zn", 0.1521, 0.1588, 0.9465], ["Zn", 0.7858, 0.5043, 0.8351], ["N", 0.6775, 0.8436, 0.9638], ["O", 0.3077, 0.9866, 0.6287], ["Zn", 0.6881, 0.8577, 0.8934], ["O", 0.9666, 0.4531, 0.6929], ["O", 0.1663, 0.3287, 0.9673], ["O", 0.4953, 0.4989, 0.5857], ["Zn", 0.4623, 0.6533, 0.6996], ["N", 0.8445, 0.6667, 0.9617], ["N", 0.3196, 0.9675, 0.7503], ["Zn", 0.4833, 0.9705, 0.8914], ["Zn", 0.302, 0.1379, 0.8984], ["Zn", 0.3337, 0.6761, 0.8954], ["O", 0.5242, 0.8605, 0.6355], ["Zn", 0.8367, 0.0135, 0.9478], ["Zn", 0.225, 0.3774, 0.8532], ["N", 0.3646, 0.3811, 0.8243], ["O", 0.8396, 0.6749, 0.5857], ["Zn", 0.1632, 0.6401, 0.9465], ["O", 0.013, 0.7547, 0.7781], ["Zn", 0.3387, 0.3301, 0.6078], ["Zn", 0.5033, 0.5131, 0.653], ["O", 0.1455, 0.6802, 0.6398], ["Zn", 0.663, 0.0088, 0.6069], ["Zn", 0.5886, 0.4463, 0.7045]]}, "structure_after_r2scan": {"lattice_angstrom": [[9.228, 5.328, 0.0], [-9.228, 5.328, 0.0], [0.0, 0.0, 49.644]], "sites_fractional": [["Si", 0.9994, 0.499, 0.5516], ["Si", 0.1627, 0.8309, 0.5519], ["Si", 0.9998, 0.9989, 0.552], ["Si", 0.1679, 0.3335, 0.5518], ["Si", 0.3338, 0.6677, 0.5541], ["Si", 0.3357, 0.1677, 0.5514], ["Si", 0.4984, 0.4996, 0.5524], ["Si", 0.6668, 0.8356, 0.5515], ["Si", 0.4999, 0.0017, 0.5517], ["Si", 0.6665, 0.3336, 0.5525], ["Si", 0.8341, 0.6679, 0.5521], ["Si", 0.8337, 0.1671, 0.5517], ["C", 0.1667, 0.6664, 0.5399], ["C", 0.3316, 0.9986, 0.5396], ["C", 0.167, 0.166, 0.5396], ["C", 0.3335, 0.5013, 0.5398], ["C", 0.4994, 0.8341, 0.5397], ["C", 0.501, 0.3345, 0.5394], ["C", 0.6663, 0.667, 0.54], ["C", 0.8345, 0.001, 0.5394], ["C", 0.6672, 0.1677, 0.5395], ["C", 0.833, 0.5004, 0.5397], ["C", 0.9989, 0.8332, 0.5391], ["C", 0.0004, 0.333, 0.5394], ["Si", 0.167, 0.6666, 0.5017], ["Si", 0.3328, 0.9994, 0.5014], ["Si", 0.1666, 0.1664, 0.5014], ["Si", 0.3334, 0.5006, 0.5017], ["Si", 0.4994, 0.833, 0.5016], ["Si", 0.5003, 0.3337, 0.5014], ["Si", 0.6664, 0.6664, 0.5016], ["Si", 0.8336, 0.0002, 0.5013], ["Si", 0.6668, 0.1669, 0.5014], ["Si", 0.8331, 0.5001, 0.5015], ["Si", 0.9997, 0.8332, 0.5012], ["Si", 0.0001, 0.3332, 0.5013], ["C", 0.1667, 0.5, 0.4887], ["C", 0.3333, 0.8333, 0.4887], ["C", 0.1667, 1.0, 0.4887], ["C", 0.3333, 0.3333, 0.4887], ["C", 0.5, 0.6667, 0.4887], ["C", 0.5, 0.1667, 0.4887], ["C", 0.6667, 0.5, 0.4887], ["C", 0.8333, 0.8333, 0.4887], ["C", 0.6667, 1.0, 0.4887], ["C", 0.8333, 0.3333, 0.4887], ["C", 0.0, 0.6667, 0.4887], ["C", 0.0, 0.1667, 0.4887], ["Si", 0.1667, 0.5, 0.4506], ["Si", 0.3333, 0.8333, 0.4506], ["Si", 0.1667, 1.0, 0.4506], ["Si", 0.3333, 0.3333, 0.4506], ["Si", 0.5, 0.6667, 0.4506], ["Si", 0.5, 0.1667, 0.4506], ["Si", 0.6667, 0.5, 0.4506], ["Si", 0.8333, 0.8333, 0.4506], ["Si", 0.6667, 1.0, 0.4506], ["Si", 0.8333, 0.3333, 0.4506], ["Si", 0.0, 0.6667, 0.4506], ["Si", 0.0, 0.1667, 0.4506], ["C", 0.1667, 0.6667, 0.4379], ["C", 0.3333, 0.0, 0.4379], ["C", 0.1667, 0.1667, 0.4379], ["C", 0.3333, 0.5, 0.4379], ["C", 0.5, 0.8333, 0.4379], ["C", 0.5, 0.3333, 0.4379], ["C", 0.6667, 0.6667, 0.4379], ["C", 0.8333, 0.0, 0.4379], ["C", 0.6667, 0.1667, 0.4379], ["C", 0.8333, 0.5, 0.4379], ["C", 0.0, 0.8333, 0.4379], ["C", 0.0, 0.3333, 0.4379], ["Si", 0.1667, 0.6667, 0.3999], ["Si", 0.3333, 0.0, 0.3999], ["Si", 0.1667, 0.1667, 0.3999], ["Si", 0.3333, 0.5, 0.3999], ["Si", 0.5, 0.8333, 0.3999], ["Si", 0.5, 0.3333, 0.3999], ["Si", 0.6667, 0.6667, 0.3999], ["Si", 0.8333, 0.0, 0.3999], ["Si", 0.6667, 0.1667, 0.3999], ["Si", 0.8333, 0.5, 0.3999], ["Si", 0.0, 0.8333, 0.3999], ["Si", 0.0, 0.3333, 0.3999], ["C", 1.0, 0.5, 0.3873], ["C", 0.1667, 0.8333, 0.3873], ["C", 0.0, 0.0, 0.3873], ["C", 0.1667, 0.3333, 0.3873], ["C", 0.3333, 0.6667, 0.3873], ["C", 0.3333, 0.1667, 0.3873], ["C", 0.5, 0.5, 0.3873], ["C", 0.6667, 0.8333, 0.3873], ["C", 0.5, 1.0, 0.3873], ["C", 0.6667, 0.3333, 0.3873], ["C", 0.8333, 0.6667, 0.3873], ["C", 0.8333, 0.1667, 0.3873], ["Si", 1.0, 0.5, 0.3491], ["Si", 0.1667, 0.8333, 0.3491], ["Si", 0.0, 0.0, 0.3491], ["Si", 0.1667, 0.3333, 0.3491], ["Si", 0.3333, 0.6667, 0.3491], ["Si", 0.3333, 0.1667, 0.3491], ["Si", 0.5, 0.5, 0.3491], ["Si", 0.6667, 0.8333, 0.3491], ["Si", 0.5, 1.0, 0.3491], ["Si", 0.6667, 0.3333, 0.3491], ["Si", 0.8333, 0.6667, 0.3491], ["Si", 0.8333, 0.1667, 0.3491], ["C", 0.1667, 0.6667, 0.3364], ["C", 0.3333, 0.0, 0.3364], ["C", 0.1667, 0.1667, 0.3364], ["C", 0.3333, 0.5, 0.3364], ["C", 0.5, 0.8333, 0.3364], ["C", 0.5, 0.3333, 0.3364], ["C", 0.6667, 0.6667, 0.3364], ["C", 0.8333, 0.0, 0.3364], ["C", 0.6667, 0.1667, 0.3364], ["C", 0.8333, 0.5, 0.3364], ["C", 0.0, 0.8333, 0.3364], ["C", 0.0, 0.3333, 0.3364], ["H", 0.1667, 0.6667, 0.3149], ["H", 0.3333, 0.0, 0.3149], ["H", 0.1667, 0.1667, 0.3149], ["H", 0.3333, 0.5, 0.3149], ["H", 0.5, 0.8333, 0.3149], ["H", 0.5, 0.3333, 0.3149], ["H", 0.6667, 0.6667, 0.3149], ["H", 0.8333, 0.0, 0.3149], ["H", 0.6667, 0.1667, 0.3149], ["H", 0.8333, 0.5, 0.3149], ["H", 0.0, 0.8333, 0.3149], ["H", 0.0, 0.3333, 0.3149], ["Si", 0.9994, 0.4977, 0.9995], ["Si", 0.1695, 0.8321, 0.9993], ["Si", 0.999, 0.9993, 0.0016], ["Si", 0.1654, 0.3307, 0.0012], ["Si", 0.335, 0.6678, 0.0005], ["Si", 0.331, 0.1655, 0.9996], ["Si", 0.4949, 0.497, 0.999], ["Si", 0.6695, 0.8356, 0.9989], ["Si", 0.5026, 0.0018, 0.9988], ["Si", 0.6643, 0.3333, 0.0003], ["Si", 0.8368, 0.6646, 0.9978], ["Si", 0.8308, 0.1663, 0.0017], ["C", 0.1672, 0.6661, 0.0123], ["C", 0.3339, 0.9997, 0.0119], ["C", 0.1662, 0.1656, 0.0132], ["C", 0.3319, 0.4993, 0.0126], ["C", 0.5018, 0.8342, 0.0122], ["C", 0.4968, 0.3327, 0.0122], ["C", 0.667, 0.6648, 0.0109], ["C", 0.8329, 0.9998, 0.0133], ["C", 0.6653, 0.1673, 0.0132], ["C", 0.8334, 0.4997, 0.0124], ["C", 0.0013, 0.8317, 0.0118], ["C", 0.9998, 0.3321, 0.0131], ["Si", 0.1667, 0.6668, 0.0505], ["Si", 0.3335, 0.9998, 0.0503], ["Si", 0.1667, 0.1665, 0.051], ["Si", 0.3333, 0.4999, 0.0507], ["Si", 0.5006, 0.8338, 0.0504], ["Si", 0.4993, 0.3333, 0.0504], ["Si", 0.6668, 0.6659, 0.0499], ["Si", 0.8327, 0.9996, 0.051], ["Si", 0.666, 0.1666, 0.0508], ["Si", 0.8333, 0.5003, 0.0504], ["Si", 0.0001, 0.8323, 0.0504], ["Si", 0.9999, 0.3333, 0.0509], ["C", 0.1667, 0.5, 0.0633], ["C", 0.3333, 0.8333, 0.0633], ["C", 0.1667, 1.0, 0.0633], ["C", 0.3333, 0.3333, 0.0633], ["C", 0.5, 0.6667, 0.0633], ["C", 0.5, 0.1667, 0.0633], ["C", 0.6667, 0.5, 0.0633], ["C", 0.8333, 0.8333, 0.0633], ["C", 0.6667, 1.0, 0.0633], ["C", 0.8333, 0.3333, 0.0633], ["C", 0.0, 0.6667, 0.0633], ["C", 0.0, 0.1667, 0.0633], ["Si", 0.1667, 0.5, 0.1014], ["Si", 0.3333, 0.8333, 0.1014], ["Si", 0.1667, 1.0, 0.1014], ["Si", 0.3333, 0.3333, 0.1014], ["Si", 0.5, 0.6667, 0.1014], ["Si", 0.5, 0.1667, 0.1014], ["Si", 0.6667, 0.5, 0.1014], ["Si", 0.8333, 0.8333, 0.1014], ["Si", 0.6667, 1.0, 0.1014], ["Si", 0.8333, 0.3333, 0.1014], ["Si", 0.0, 0.6667, 0.1014], ["Si", 0.0, 0.1667, 0.1014], ["C", 0.1667, 0.6667, 0.1141], ["C", 0.3333, 0.0, 0.1141], ["C", 0.1667, 0.1667, 0.1141], ["C", 0.3333, 0.5, 0.1141], ["C", 0.5, 0.8333, 0.1141], ["C", 0.5, 0.3333, 0.1141], ["C", 0.6667, 0.6667, 0.1141], ["C", 0.8333, 0.0, 0.1141], ["C", 0.6667, 0.1667, 0.1141], ["C", 0.8333, 0.5, 0.1141], ["C", 0.0, 0.8333, 0.1141], ["C", 0.0, 0.3333, 0.1141], ["Si", 0.1667, 0.6667, 0.1522], ["Si", 0.3333, 0.0, 0.1522], ["Si", 0.1667, 0.1667, 0.1522], ["Si", 0.3333, 0.5, 0.1522], ["Si", 0.5, 0.8333, 0.1522], ["Si", 0.5, 0.3333, 0.1522], ["Si", 0.6667, 0.6667, 0.1522], ["Si", 0.8333, 0.0, 0.1522], ["Si", 0.6667, 0.1667, 0.1522], ["Si", 0.8333, 0.5, 0.1522], ["Si", 0.0, 0.8333, 0.1522], ["Si", 0.0, 0.3333, 0.1522], ["C", 1.0, 0.5, 0.1647], ["C", 0.1667, 0.8333, 0.1647], ["C", 0.0, 0.0, 0.1647], ["C", 0.1667, 0.3333, 0.1647], ["C", 0.3333, 0.6667, 0.1647], ["C", 0.3333, 0.1667, 0.1647], ["C", 0.5, 0.5, 0.1647], ["C", 0.6667, 0.8333, 0.1647], ["C", 0.5, 1.0, 0.1647], ["C", 0.6667, 0.3333, 0.1647], ["C", 0.8333, 0.6667, 0.1647], ["C", 0.8333, 0.1667, 0.1647], ["Si", 1.0, 0.5, 0.2029], ["Si", 0.1667, 0.8333, 0.2029], ["Si", 0.0, 0.0, 0.2029], ["Si", 0.1667, 0.3333, 0.2029], ["Si", 0.3333, 0.6667, 0.2029], ["Si", 0.3333, 0.1667, 0.2029], ["Si", 0.5, 0.5, 0.2029], ["Si", 0.6667, 0.8333, 0.2029], ["Si", 0.5, 1.0, 0.2029], ["Si", 0.6667, 0.3333, 0.2029], ["Si", 0.8333, 0.6667, 0.2029], ["Si", 0.8333, 0.1667, 0.2029], ["C", 0.1667, 0.6667, 0.2156], ["C", 0.3333, 0.0, 0.2156], ["C", 0.1667, 0.1667, 0.2156], ["C", 0.3333, 0.5, 0.2156], ["C", 0.5, 0.8333, 0.2156], ["C", 0.5, 0.3333, 0.2156], ["C", 0.6667, 0.6667, 0.2156], ["C", 0.8333, 0.0, 0.2156], ["C", 0.6667, 0.1667, 0.2156], ["C", 0.8333, 0.5, 0.2156], ["C", 0.0, 0.8333, 0.2156], ["C", 0.0, 0.3333, 0.2156], ["H", 0.1667, 0.6667, 0.2371], ["H", 0.3333, 0.0, 0.2371], ["H", 0.1667, 0.1667, 0.2371], ["H", 0.3333, 0.5, 0.2371], ["H", 0.5, 0.8333, 0.2371], ["H", 0.5, 0.3333, 0.2371], ["H", 0.6667, 0.6667, 0.2371], ["H", 0.8333, 0.0, 0.2371], ["H", 0.6667, 0.1667, 0.2371], ["H", 0.8333, 0.5, 0.2371], ["H", 0.0, 0.8333, 0.2371], ["H", 0.0, 0.3333, 0.2371], ["O", 0.513, 0.3485, 0.6329], ["Zn", 0.3938, 0.9244, 0.7839], ["Zn", 0.0071, 0.0539, 0.7661], ["O", 0.1696, 0.3308, 0.5849], ["Zn", 0.6726, 0.5043, 0.6073], ["Zn", 0.4204, 0.2927, 0.8582], ["Zn", 0.8239, 0.8431, 0.608], ["O", 0.5163, 0.7941, 0.7396], ["O", 0.5389, 0.291, 0.7756], ["Zn", 0.598, 0.8051, 0.7794], ["O", 0.981, 0.8486, 0.6596], ["Zn", 0.379, 0.1569, 0.7488], ["O", 0.0881, 0.6771, 0.7294], ["Zn", 0.6557, 0.1783, 0.9465], ["O", 0.0475, 0.211, 0.7402], ["Zn", 0.8517, 0.7475, 0.7965], ["Zn", 0.6643, 0.3259, 0.6541], ["N", 0.8569, 0.9266, 0.8732], ["O", 0.1691, 0.1774, 0.6289], ["Zn", 0.6679, 0.663, 0.9541], ["Zn", 0.0299, 0.3522, 0.8991], ["O", 0.793, 0.3218, 0.9201], ["Zn", 0.0806, 0.6342, 0.7697], ["Zn", 0.4939, 0.1594, 0.6122], ["O", 0.9464, 0.6495, 0.8552], ["O", 0.6711, 0.1697, 0.6328], ["O", 0.6768, 0.3291, 0.6919], ["Zn", 0.8878, 0.515, 0.723], ["N", 0.7953, 0.3498, 0.8135], ["O", 0.4346, 0.0795, 0.9113], ["O", 0.8423, 0.3354, 0.7451], ["O", 0.6666, 0.3337, 0.5857], ["Zn", 0.3508, 0.7152, 0.6526], ["Zn", 0.7997, 0.2536, 0.705], ["N", 0.5197, 0.8123, 0.9087], ["Zn", 0.9929, 0.6487, 0.6061], ["O", 0.9941, 0.2173, 0.7992], ["O", 0.9991, 0.9947, 0.5856], ["N", 0.1935, 0.514, 0.9173], ["Zn", 0.9511, 0.0803, 0.7093], ["O", 0.8532, 0.009, 0.6332], ["Zn", 0.6243, 0.1931, 0.8301], ["Zn", 0.0069, 0.8386, 0.9471], ["Zn", 0.1641, 0.5734, 0.7071], ["O", 0.3156, 0.7899, 0.867], ["O", 0.8262, 0.1648, 0.9685], ["Zn", 0.3312, 0.8387, 0.605], ["O", 0.1215, 0.9916, 0.9207], ["Zn", 0.0353, 0.0684, 0.8926], ["Zn", 0.4544, 0.8935, 0.837], ["Zn", 0.7793, 0.7256, 0.6645], ["Zn", 0.6982, 0.0146, 0.6568], ["O", 0.2149, 0.1388, 0.7784], ["O", 0.839, 0.4953, 0.6321], ["O", 0.1511, 0.827, 0.5854], ["Zn", 0.508, 0.685, 0.6079], ["Zn", 0.8094, 0.0722, 0.8613], ["Zn", 0.5268, 0.5339, 0.8123], ["O", 0.3163, 0.159, 0.9665], ["Zn", 0.3825, 0.1969, 0.8037], ["Zn", 0.3468, 0.0139, 0.9481], ["O", 0.3333, 0.5189, 0.6436], ["N", 0.609, 0.6111, 0.6857], ["O", 0.5001, 0.0081, 0.585], ["O", 0.3515, 0.7474, 0.6918], ["Zn", 0.9627, 0.341, 0.8252], ["Zn", 0.8704, 0.7743, 0.857], ["O", 0.9964, 0.9991, 0.9684], ["Zn", 0.7363, 0.3275, 0.7767], ["Zn", 0.5533, 0.4541, 0.7559], ["Zn", 0.1765, 0.018, 0.6053], ["N", 0.1681, 0.5228, 0.7766], ["O", 0.1603, 0.4996, 0.8409], ["O", 0.9964, 0.4934, 0.5849], ["O", 0.7261, 0.6451, 0.8253], ["N", 0.3357, 0.6715, 0.589], ["Zn", 0.1249, 0.877, 0.7433], ["Zn", 0.8301, 0.4838, 0.9481], ["Zn", 0.6488, 0.9301, 0.7175], ["O", 0.3387, 0.6689, 0.9669], ["Zn", 0.1909, 0.277, 0.8016], ["N", 0.5068, 0.0061, 0.9641], ["Zn", 0.7262, 0.2892, 0.8844], ["Zn", 0.1756, 0.5018, 0.6057], ["Zn", 0.152, 0.8494, 0.6509], ["Zn", 0.2783, 0.6119, 0.8089], ["Zn", 0.1236, 0.6562, 0.8565], ["O", 0.6708, 0.845, 0.5846], ["Zn", 0.9883, 0.4897, 0.655], ["O", 0.1743, 0.8285, 0.965], ["O", 0.673, 0.6711, 0.6284], ["Zn", 0.8293, 0.7583, 0.7423], ["O", 0.9793, 0.1645, 0.9231], ["Zn", 0.9901, 0.3231, 0.9494], ["O", 0.3425, 0.1701, 0.5846], ["Zn", 0.9985, 0.1731, 0.6081], ["N", 0.9993, 0.491, 0.9652], ["O", 0.2928, 0.505, 0.7192], ["O", 0.8038, 0.8694, 0.7739], ["N", 0.7722, 0.0651, 0.6942], ["N", 0.451, 0.8007, 0.8037], ["Zn", 0.3411, 0.5732, 0.7561], ["O", 0.4829, 0.5007, 0.9652], ["O", 0.6163, 0.3359, 0.8601], ["Zn", 0.5136, 0.8453, 0.9476], ["N", 0.232, 0.2282, 0.8783], ["O", 0.8337, 0.1661, 0.5852], ["Zn", 0.8311, 0.3266, 0.6083], ["Zn", 0.025, 0.0468, 0.6566], ["Zn", 0.2292, 0.2982, 0.7183], ["O", 0.9077, 0.2775, 0.8679], ["O", 0.6595, 0.3353, 0.9676], ["O", 0.617, 0.0509, 0.8592], ["Zn", 0.3168, 0.4935, 0.9461], ["O", 0.9881, 0.9327, 0.7292], ["Zn", 0.167, 0.3361, 0.6549], ["O", 0.5107, 0.5838, 0.7751], ["O", 0.418, 0.3212, 0.7267], ["O", 0.7402, 0.559, 0.7363], ["Zn", 0.362, 0.8511, 0.7236], ["O", 0.4302, 0.0559, 0.8169], ["O", 0.1174, 0.2012, 0.6844], ["Zn", 0.0091, 0.3328, 0.764], ["O", 0.0273, 0.3592, 0.6312], ["Zn", 0.1532, 0.1552, 0.9469], ["Zn", 0.7832, 0.4929, 0.835], ["N", 0.6776, 0.8408, 0.9638], ["O", 0.3092, 0.9818, 0.6286], ["Zn", 0.689, 0.8472, 0.894], ["O", 0.9758, 0.4465, 0.6925], ["O", 0.1661, 0.3249, 0.9674], ["O", 0.4965, 0.4973, 0.5858], ["Zn", 0.4698, 0.6489, 0.7014], ["N", 0.8439, 0.6645, 0.9616], ["N", 0.3328, 0.9598, 0.7498], ["Zn", 0.482, 0.958, 0.8914], ["Zn", 0.3023, 0.1265, 0.8987], ["Zn", 0.3337, 0.6639, 0.8957], ["O", 0.5309, 0.8564, 0.6355], ["Zn", 0.8363, 0.0101, 0.948], ["Zn", 0.2271, 0.3719, 0.855], ["N", 0.3627, 0.361, 0.825], ["O", 0.8396, 0.6727, 0.5856], ["Zn", 0.1624, 0.6399, 0.947], ["O", 0.9997, 0.7526, 0.7761], ["Zn", 0.3401, 0.3277, 0.6072], ["Zn", 0.5076, 0.5102, 0.6526], ["O", 0.1512, 0.6761, 0.6401], ["Zn", 0.6587, 0.0044, 0.606], ["Zn", 0.596, 0.4436, 0.7036]]}, "definitions": "The barrier for holes is the channel's valence edge less the insulator's, and that for electrons is the insulator's conduction edge less the channel's. By our own rule, the glass's valence edge passes over one filled level for every 20 anions, which in oxides usually puts it 0.2 to 0.7 eV under the highest, and with nitrogen can put it further. Its conduction edge passes over up to as many empty levels that are spread over fewer than ten atoms.", "run_times": ["r²SCAN and HSE06 on the channel's crystal (8 atoms): 8 s on 16 vCPUs (Intel Xeon).", "melt, quench and vibrations of the glass with PET-MAD, 6 runs (147 atoms): 2,649 to 4,424 s each on 4 vCPUs (AMD EPYC).", "r²SCAN relaxation of the glass in the DFT code, with no result: 371 s on 16 vCPUs (AMD EPYC).", "r²SCAN relaxation of the glass in the DFT code, 5 runs (147 atoms): 238 to 810 s each on 16 vCPUs (AMD EPYC, Intel Xeon).", "levels of the glass in the DFT code, once with HSE06 and twice with dielectric-dependent PBE0, 5 runs (147 atoms): 733 to 990 s each on 16 vCPUs (AMD EPYC).", "melt and quench of the insulator on the channel with PET-MAD, 10 runs (318 atoms): 708 to 2,526 s each on 16 vCPUs (AMD EPYC, Intel Xeon).", "r²SCAN relaxation of the stack in the DFT code, 10 runs (414 atoms): 269 to 983 s each on 16 vCPUs (AMD EPYC, Intel Xeon)."]}